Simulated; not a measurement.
{"formula": "MnPd5Zn2", "space_group": "I4/mmm", "property": "orbital make-up of the electronic states", "method": {"name": "r²SCAN, with Löwdin's projections of the states", "program": "our DFT code", "known_error": "In our tests on 61 crystals, our DFT code and VASP agreed within 0.05 eV on a centre and 1 point on a share nine times in ten, but another choice of orbitals often changes a share by 10 to 60% of itself, and typically moves a centre by 0.1 eV, or by 0.3 for an early metal's d and 0.7 for a metal's p."}, "notes": ["Our DFT code projects the states on free atoms' orbitals, made orthogonal by Löwdin's method, and our own script averages over energy, so counts and shares are approximate.", "A shell's centre is the mean energy of the middle 80% of its filled states, over all its element's atoms, and its marks are the means around their 10% and 90% points. Its count includes its share of the bonds, so a formally empty shell has one too.", "In our tests against measurement (in arXiv:1505.05245 and arXiv:2007.11150), r²SCAN put the d states of Zn and Cd 1.6 to 3.2 eV too high.", "Energies are from the Fermi level, and states are counted down to −12 eV, or −17 for Zn 3d. A shell may have gaps between its marks, so its centre is a mean and needn't be a level. Weight in a distant band can pull a mark far out, and the centre too.", "Densities of states are of both spins, and are converged to about 5%, except beside narrow peaks and in dips. Those at the Fermi level are averaged over about 0.1 eV, so beside a steep edge they take in its tail.", "The remaining notes are on the crystal's structure and ground state.", "r²SCAN can give a metal moments that are too large, or that the real one lacks, and can choose the wrong order."], "caution": "Some of these results are doubtful; see the notes after them.", "structure": {"cell": {"a": 4.07, "c": 13.934}, "sites": [["Mn", "2a", 0, 0, 0], ["Pd", "2b", 0, 0, 0.5], ["Pd", "8g", 0, 0.5, 0.1344], ["Zn", "4e", 0, 0, 0.2502]], "relaxed_in": "r²SCAN", "starting_structure": "a calculated one from the Alexandria database"}, "values": {"filled_shells": {"Mn 3d": {"electrons_per_atom": 5.4, "centre_eV": -3.17, "lower_mark_eV": -4.7, "upper_mark_eV": -1.4}, "Pd 4d": {"electrons_per_atom": 9.5, "centre_eV": -2.89, "lower_mark_eV": -4.8, "upper_mark_eV": -1.1}, "Zn 3d": {"electrons_per_atom": 10.0, "centre_eV": -7.35, "lower_mark_eV": -7.7, "upper_mark_eV": -6.4}}, "states_at_the_fermi_level_per_eV_per_atom": 0.2, "mean_states_per_eV_per_atom_in_ranges_from_the_fermi_level": {"−1.5 to 0 eV": 0.83, "−0.3 to 0 eV": 0.14, "0 to 0.3 eV": 0.33, "0 to 1.5 eV": 0.32}, "shares_at_the_fermi_level_percent": {"Pd 4d": 39, "Mn 3d": 6, "Zn 3d": 1, "the rest": 55}, "states_at_the_fermi_level_per_eV_per_atom_of_its_element": {"Mn 3d": 0.096, "Pd 4d": 0.13, "Zn 3d": 0.005}}, "ground_state": {"method": "r²SCAN", "program": "our DFT code", "energy_above_hull_meV_per_atom": 1, "magnetic_order": "antiferromagnetic"}, "notes_on_the_results": {"notes": ["Within 1.5 eV of the Fermi level the density of states, per eV and atom and averaged over about 0.1 eV, is highest (1.58) at −1.45 eV. Within 1.5 eV of the Fermi level it is lowest (0.12) at −0.20 eV.", "The rest of the states lies in shells that aren't named, such as most elements' outer s, or in no orbital, as between the atoms. At the Fermi level it is so large that the named shells are a poor description. Most metals' empty p shells aren't projected on, so their neighbours' counts and shares take in part of that weight."]}, "run_times": {"this_property": ["Our DFT code, r²SCAN single point with density of states (16 atoms, 243 k-points, 1,280-point k-mesh for the density of states, spin-polarised): 41 s on 16 vCPUs (AMD EPYC)."]}}